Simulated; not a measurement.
{"formula": "Sc2ZrTiP4", "space_group": "P2/m", "property": "relaxed structure and formation energy", "method": {"name": "r²SCAN", "program": "dft", "known_error": "On compounds other than oxides and halides in our tests, it missed measured formation enthalpies by 0.06 eV per atom and volumes by 1.6% on average. Its competing phases and elements may have used any of our builds. Put on one zero, their energies agreed within 0.13 meV per atom in nine of ten, but about one magnetic run in fifty ended in another state."}, "notes": ["A learned potential took the relaxation's first steps, and DFT finished it. No distortion of lower symmetry was looked for, except any that an order of spins or orbitals brings, so the crystal may be unstable against one.", "The hull is built from a list of measured and predicted phases of these elements, in the same method. Most of those were relaxed by a learned potential and then loosely by DFT, which in a few left the potential's cell as it was.", "In our tests the cohesive energies of 22 transition metals missed by 0.4 eV per atom on average, and a compound carries its elements' errors in proportion.", "The states at the Fermi level are averaged over about 0.1 eV.", "A label such as Sc1 counts that element's sites, in the structure's order.", "Our list of phases has no other structure of this formula, so none was compared."], "structure": {"cell": {"a": 6.375, "b": 3.687, "c": 6.429, "beta": 109.36}, "sites": [["Sc", "1a", 0, 0, 0], ["Sc", "1e", 0.5, 0.5, 0], ["Zr", "1f", 0, 0.5, 0.5], ["Ti", "1g", 0.5, 0, 0.5], ["P", "2m", 0.2564, 0, 0.7466], ["P", "2n", 0.2605, 0.5, 0.2591]], "relaxed_in": "r²SCAN", "before_relaxation": {"source": "a calculated one from the Alexandria database", "space_group": "P2/m", "cell": {"a": 6.373, "b": 3.68, "c": 6.44, "beta": 109.35}, "sites": [["Sc", "1a", 0, 0, 0], ["Sc", "1e", 0.5, 0.5, 0], ["Zr", "1f", 0, 0.5, 0.5], ["Ti", "1g", 0.5, 0, 0.5], ["P", "2m", 0.2572, 0, 0.7474], ["P", "2n", 0.2609, 0.5, 0.2587]]}}, "values": {"formation_energy_eV_per_atom": -1.528, "energy_above_hull_meV_per_atom": 48, "cohesive_energy_eV_per_atom": 5.52, "band_gap_eV": 0.0, "states_at_fermi_level_per_eV_per_atom": 0.47, "unenhanced_sommerfeld_coefficient_mJ_per_K2_per_mol_of_atoms": 1.12, "density_g_per_cm3": 4.11, "volume_Å3_per_atom": 17.82, "magnetic_order": "none", "list_of_orders": [{"order": "parallel spins (0.2 μB on Ti)", "energy_meV_per_magnetic_atom": -1.7}, {"order": "no moments", "energy_meV_per_magnetic_atom": 0}], "dimensions_of_bonding": 3, "is_polar": false, "nearest_neighbours_Å": {"Ti–P": 2.56, "Sc–P": 2.61, "Zr–P": 2.62}, "neighbours": {"Sc1": "6 P at 2.66 Å, 6 Sc (4 at 3.68 and 2 at 3.69 Å), 2 Ti at 3.70 Å and 4 Zr at 3.71 Å [ScP₆ octahedron]", "Sc2": "6 P at 2.61 Å, 6 Sc (4 at 3.68 and 2 at 3.69 Å), 2 Zr at 3.70 Å and 4 Ti at 3.71 Å [ScP₆ octahedron]", "Zr": "6 P at 2.62 Å, 4 Ti at 3.68 Å, 2 Zr at 3.69 Å and 6 Sc (2 at 3.70 and 4 at 3.71 Å) [ZrP₆ octahedron]", "Ti": "6 P at 2.56 Å [TiP₆ octahedron]", "P1": "1 Ti at 2.56 Å, 3 Sc (2 at 2.61 and 1 at 2.66 Å) and 2 Zr at 2.62 Å", "P2": "2 Ti at 2.56 Å, 3 Sc (1 at 2.61 and 2 at 2.66 Å) and 1 Zr at 2.62 Å"}, "shortest_distances_of_other_pairs_Å": {"Ti–Ti": 3.69}, "lowest_mixture_of_other_formulas": [{"formula": "Sc2ZrP3", "space_group": "Pnma", "share_of_atoms": 0.75, "formation_energy_eV_per_atom": -1.663, "structure_is_from": "Alexandria"}, {"formula": "TiP", "space_group": "P6_3/mmc", "share_of_atoms": 0.25, "formation_energy_eV_per_atom": -1.314, "structure_is_from": "the Materials Project"}], "energy_above_that_mixture_meV_per_atom": 48}, "notes_on_the_results": {"notes": ["Through its 6 P, Sc1 shares edges with 6 Sc, 4 Zr and 2 Ti, and corners with 6 Ti. Through its 6 P, Sc2 shares edges with 6 Sc, 2 Zr and 4 Ti, and corners with 6 Zr. Through its 6 P, Zr shares edges with 6 Sc, 2 Zr and 4 Ti, and corners with 6 Sc. Through its 6 P, Ti shares edges with 6 Sc, 4 Zr and 2 Ti, and corners with 6 Sc.", "The formation energy is relative to hcp Sc (ferromagnetic in r²SCAN, unlike the real metal; the moments lower that metal by about 40 meV per Sc atom), ω-Zr (lower in r²SCAN than its usual form), ω-Ti (lower in r²SCAN than its usual form) and black P (measured enthalpies usually start from red P or else from white P, which lies higher).", "This is the lowest state found from 11 collinear starts. The list's distances and energies, per Ti, are from rougher runs with fewer k-points, on the structure relaxed from parallel spins. With the two compared states relaxed and with the full k-points, the lowest of them loses its moments."]}, "run_times": {"relaxation_and_ground_state": ["The learned potential PET-MAD, first guess at the structure, which DFT may not use (8 atoms): 17 s on 4 vCPUs (AMD EPYC).", "r²SCAN single point, 12 runs (8 atoms): from 8 s (240 k-points, light settings) to 18 s (240 k-points, spin-polarised, light settings) on 4 vCPUs (AMD EPYC), summing to 2.3 min.", "r²SCAN single point, 11 runs: from 12 s (8 atoms, 616 k-points, spin-polarised) to 34 s (16 atoms, 120 k-points, spin-polarised, light settings) on 16 vCPUs (AMD EPYC), summing to 3.5 min.", "r²SCAN relaxation, 2 runs (8 atoms, 250 k-points, spin-polarised, 5 steps): 18 to 19 s each on 16 vCPUs (AMD EPYC).", "r²SCAN single point with band energies (8 atoms, 324 k-points, bands at 446 k-points): 10 s on 16 vCPUs (AMD EPYC).", "Together these used 79 vCPU-minutes."]}}